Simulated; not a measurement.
{"what": "The least recoil energy that knocks F off a surface, as in sputtering and in the ion step of plasma atomic layer etching", "surface": "bare Mo(110), then modified (added F: 1 in the cell, or 1.2 per nm²)", "kick": "It's given to the F atom, along the outward normal.", "series": "Other records change the material, its ending, the modifier, its coverage, the kicked atoms or the angle.", "method": "Born–Oppenheimer molecular dynamics in plane-wave PAW DFT, with r²SCAN in VASP, a cutoff of 400 eV and no dipole correction. It has a shifted 2×2 mesh, Gaussian smearing of 0.2 eV, whose free energy it follows, and the PAW files F and Mo.", "search": "The kicked atoms are given one common velocity, and the rest start still, at 0 K. Velocity Verlet moves them on VASP's forces, with no thermostat and a time step that keeps each move under about 0.1 Å. As bonds stretch, the electrons are solved again from spin-polarised starts, and a lower state is taken. A trial near the threshold then goes back to about where that state became the lower. The energy that it still gains is added to the outward motion of the kicked atoms and their ligands. A trial ends once the leading atom has turned back, or has come clear, with whatever it carries, by 2.5 Å more than the covalent radii's sum and at least 4 Å, or by 0.8 Å less once it's over the whole slab and pulled by under 0.2 eV/Å. One that does neither in 1.6 ps or 700 steps, or that nears the slab's next image, counts as not leaving. One that is clear counts as leaving if it has energy to spare. That is its kinetic energy along the normal, less the binding that remains and the numerical drift of the total energy, of which a hot molecule, or one with atoms that weren't kicked, is charged only its rise's share. The binding comes from the slab and the fragment calculated apart, each neutral and as it stands. Kicks are tried until one that takes it off and one that doesn't lie within 6%. That assumes that a stronger kick never does less, which can fail where the atom runs into others or can take them with it. Where that seemed likely, a weaker kick was tried too.", "limits": "This is one site and one direction, and counts only the first flight. What leaves is taken to be neutral, and the electrons stay in their lowest state that was found. Their total spin is free to change, which a real flight may be too quick for, and would then cost more. There are no vibrations, which would spread the threshold, and no spin–orbit coupling, which would lower it for a heavy open-shell atom. It isn't the ion energy at which sputtering begins, since an ion passes on only part of its energy, and that has to be turned outwards.", "check_against_measurements": "Three thresholds in r²SCAN were checked against electron-beam damage. A threshold's largest part is the energy to free an atom, which was checked by 24 elements' cohesive energies, without zero-point or spin–orbit terms. In r²SCAN those are a mean of 0.36 eV (6%) off, and the differences between elements 0.51 eV (25%), of which 94% have the right sign. The three thresholds meet the marks that were set beforehand, but those differences miss theirs, of 20%, so a comparison between elemental solids is rough. Its bonds to other elements weren't checked.", "slab": "Mo₆₀F, over 84 Å². The slab was cut from the bulk crystal, with 5 atomic layers. The lowest 2 are held at the bulk's places. The modified layer is the lowest, in r²SCAN+rVV10 in our DFT code, of those that learned potentials proposed after 6,548 trial structures. A plasma leaves a layer that is less ordered, and often thicker. Its lattice is r²SCAN+rVV10's, from our DFT code. Its free atoms were relaxed in r²SCAN in VASP, to a largest force of 0.03 eV/Å.", "threshold_in_r²SCAN": {"eV": 5.3, "between_eV": [5.158, 5.442], "found": "where the spare energy vanishes, by interpolation", "the_F_leaves_just_above_it_as": "F", "ratio_to_the_frozen_removal_energy": 1.02}, "doubts": ["Some of these results are doubtful; see the notes after them."], "the_kicked_atoms": {"about": "In r²SCAN, before the kick. Bonds are judged by distance, up to 1.25 times the covalent radii's sum, but none is counted between a compound's cations, and only one for an H on a non-metal. Bader's charges scatter by about 0.1 e between like atoms.", "kicked_mass_Da": 19.0, "depth_of_the_F_under_the_highest_atom_Å": 0.0, "bonds_to_the_rest_Å": {"F–Mo": [2.14, 2.31, 2.32]}, "Bader_charges_e": {"the_kicked_F": -0.72, "mean_of_the_atoms_that_hold_it": {"Mo": 0.14}}}, "frozen_removal_energy": {"about": "The energy to take the kicked atoms far away with every atom frozen, theirs and the slab's, as single points on the r²SCAN structure. The slab and the free atoms are each neutral, and each the lowest that a few starting spins led to. The other methods start from r²SCAN's electronic states, and only rVV10 has long-range dispersion. Nothing relaxes, so it's more than a desorption energy.", "eV": {"r²SCAN": 5.21, "r²SCAN+rVV10": 5.29, "PBEsol": 5.51, "RPBE": 4.75}, "the_methods": "agree that it costs energy", "spread_eV": 0.75, "spread_%_of_r²SCAN's": 14.4, "moments_in_r²SCAN_μB": {"free F": 1, "the slab that is left": 0.0}}, "trials_in_r²SCAN": [{"kick_eV": 5.158, "outcome": "F comes clear, but would fall back", "after_fs": 71, "steps_calculated": 36, "highest_rise_Å": 3.1, "kinetic_energy_along_the_normal_eV": 0.76, "binding_that_remains_eV": 0.93, "spare_eV": -0.15, "gained_by_changes_of_spin_state_eV": 0.03, "drift_of_the_total_energy_%_of_the_kick": -0.5}, {"kick_eV": 5.442, "outcome": "F leaves", "after_fs": 65, "steps_calculated": 37, "highest_rise_Å": 3.11, "kinetic_energy_along_the_normal_eV": 1.13, "binding_that_remains_eV": 0.93, "spare_eV": 0.14, "gained_by_changes_of_spin_state_eV": 0.02, "drift_of_the_total_energy_%_of_the_kick": 1.2}, {"kick_eV": 7.593, "outcome": "F leaves", "after_fs": 44, "steps_calculated": 36, "highest_rise_Å": 3.04, "kinetic_energy_along_the_normal_eV": 3.24, "binding_that_remains_eV": 0.94, "spare_eV": 2.33, "gained_by_changes_of_spin_state_eV": 0.03, "drift_of_the_total_energy_%_of_the_kick": -0.5}], "the_slowest_flight_that_left": {"about": "In r²SCAN, after the kick of 5.442 eV. The rise, the kinetic energy and the pull are along the normal, for the centre of mass of the kicked atoms with any ligands that hung on them, less any that have broken away. Their moment is that within the PAW spheres, which hold only part of it.", "columns": ["fs", "rise_Å", "kinetic_energy_eV", "the_cell's_potential_energy_eV", "pull_back_eV_per_Å", "moment_μB"], "rows": [[7.44, 0.54, 4.62, 0.82, 2.42, 0.0], [15.84, 1.07, 3.36, 2.07, 2.32, 0.0], [24.03, 1.51, 2.47, 2.95, 1.79, 0.0], [35.73, 2.04, 1.68, 3.7, 1.1, 0.0], [49.63, 2.57, 1.28, 4.08, 0.4, 0.38], [62.33, 3.02, 1.16, 4.24, 0.25, 0.45]], "hardest_pull_eV_per_Å": 2.42, "at_a_rise_of_Å": 0.54, "as_F_comes_clear": {"angle_from_the_normal_deg": 5, "kinetic_energy_of_its_sideways_motion_eV": 0.01, "kinetic_energy_of_the_slab_eV": 0.11, "largest_move_of_an_atom_of_the_slab_Å": 0.14}}, "least_energy_of_a_particle_that_could_give_the_kick": {"about": "By the kinematics of one elastic head-on collision, from the r²SCAN threshold. They hold only for one direct hit from behind the atom, as by an electron that has crossed a thin foil, and aren't thresholds for a plasma's ions.", "an_ion_eV": {"He": 9.23, "Ne": 5.31, "Ar": 6.07, "Kr": 8.8, "Xe": 12.0}, "an_electron_keV": 44.0}, "tests_of_the_method": {"The frozen removal energy in r²SCAN on a shifted 4×4 mesh": {"eV": 5.21, "difference_eV": 0.0, "difference_%": 0.0}}, "structure": {"about": "In Å, with atoms counted from 0.", "cell": [[10.428, 0.0, 0.0], [-3.792, 8.044, 0.0], [0.0, 0.0, 24.3]], "symbols": ["Mo", "Mo", "Mo", "Mo", "Mo", "Mo", "Mo", "Mo", "Mo", "Mo", "Mo", "Mo", "Mo", "Mo", "Mo", "Mo", "Mo", "Mo", "Mo", "Mo", "Mo", "Mo", "Mo", "Mo", "Mo", "Mo", "Mo", "Mo", "Mo", "Mo", "Mo", "Mo", "Mo", "Mo", "Mo", "Mo", "Mo", "Mo", "Mo", "Mo", "Mo", "Mo", "Mo", "Mo", "Mo", "Mo", "Mo", "Mo", "Mo", "Mo", "Mo", "Mo", "Mo", "Mo", "Mo", "Mo", "Mo", "Mo", "Mo", "Mo", "F"], "positions": [[-0.474, 4.692, 2.0], [0.0, 7.373, 2.0], [1.422, 0.67, 2.0], [1.896, 3.352, 2.0], [2.37, 6.033, 2.0], [4.266, 2.011, 2.0], [4.74, 4.692, 2.0], [5.214, 7.373, 2.0], [6.636, 0.67, 2.0], [7.11, 3.352, 2.0], [-2.844, 6.033, 2.0], [-0.948, 2.011, 2.0], [0.948, 5.362, 4.223], [5.214, 0.0, 4.223], [2.844, 1.341, 4.223], [3.318, 4.022, 4.223], [3.792, 6.703, 4.223], [5.688, 2.681, 4.223], [6.162, 5.362, 4.223], [0.0, 0.0, 4.223], [8.058, 1.341, 4.223], [-1.896, 4.022, 4.223], [-1.422, 6.703, 4.223], [0.474, 2.681, 4.223], [2.369, 6.035, 6.445], [6.636, 0.672, 6.442], [4.266, 2.016, 6.446], [4.737, 4.697, 6.444], [5.216, 7.372, 6.449], [7.111, 3.349, 6.454], [-2.84, 6.027, 6.452], [1.423, 0.667, 6.448], [-0.951, 2.016, 6.446], [-0.474, 4.689, 6.453], [0.0, 7.377, 6.448], [1.895, 3.352, 6.443], [3.787, 6.71, 8.682], [8.054, 1.331, 8.687], [5.686, 2.673, 8.683], [6.174, 5.357, 8.709], [-0.001, 0.001, 8.662], [-1.895, 4.017, 8.715], [-1.419, 6.69, 8.704], [2.84, 1.352, 8.685], [0.483, 2.677, 8.686], [0.954, 5.353, 8.681], [5.209, -0.003, 8.686], [3.325, 4.028, 8.681], [5.235, 7.343, 10.806], [-0.917, 1.922, 10.785], [7.133, 3.294, 10.831], [-2.882, 6.106, 10.829], [1.431, 0.647, 10.801], [-0.436, 4.625, 10.837], [0.013, 7.392, 10.768], [4.283, 2.023, 10.787], [1.856, 3.385, 10.807], [2.356, 6.028, 10.785], [6.637, 0.709, 10.807], [4.716, 4.688, 10.781], [8.213, 4.714, 12.308]], "held_atoms": [0, 1, 2, 3, 4, 5, 6, 7, 8, 9, 10, 11, 12, 13, 14, 15, 16, 17, 18, 19, 20, 21, 22, 23], "kicked_atoms": [60], "direction_of_the_kick": [0, 0, 1], "moves_of_over_0.2_Å_by_the_end_of_the_trial_at_5.442_eV": {"F 60": [-0.06, 0.14, 3.11]}}, "notes_on_the_results": {"doubts": ["At 5.158 eV much binding remained where the trajectory stopped, 0.93 eV (18% of the kick). That usually means that the fragment still shares charge with the slab, which r²SCAN exaggerates. Any further loss to the slab is neglected.", "At 5.442 eV much binding remained where the trajectory stopped, 0.93 eV (17% of the kick). That usually means that the fragment still shares charge with the slab, which r²SCAN exaggerates. Any further loss to the slab is neglected."]}, "run_times": ["r²SCAN relaxation in VASP (61 atoms): 887 s on 32 vCPUs (Intel Xeon).", "single point in VASP (r²SCAN), 7 runs (60 to 61 atoms): 223 to 1,107 s each on 32 vCPUs (AMD EPYC, Intel Xeon).", "single points of a free atom or molecule in VASP, in several spin states (r²SCAN) (1 atoms): 45 s on 16 vCPUs (AMD EPYC).", "a leg of a r²SCAN trajectory in VASP, 7 runs (61 atoms): 2,188 to 6,842 s each on 32 vCPUs (AMD EPYC, Intel Xeon).", "single points in VASP (r²SCAN, r²SCAN+rVV10, PBEsol, RPBE), 2 runs (60 to 61 atoms): 195 to 384 s each on 32 vCPUs (AMD EPYC, Intel Xeon).", "single points of a free atom or molecule in VASP, in several spin states (r²SCAN, r²SCAN+rVV10, PBEsol, RPBE) (1 atoms): 59 s on 16 vCPUs (AMD EPYC).", "r²SCAN single point in VASP, with Bader's charges by critic2 (61 atoms): 376 s on 32 vCPUs (AMD EPYC)."]}